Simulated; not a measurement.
{"material": "amorphous SiO₂/largely crystalline HfO₂ with an oxide layer of 75% Lu and 25% Sc", "family": "dipole layers between amorphous silica and largely crystalline hafnia", "design": {"dopant": "Sc", "codopant": "Lu", "share": 75}, "added_cations_1e14_per_cm2": {"Lu": 5.44, "Sc": 1.81}, "method": "Learned potentials made this structure. NEP89 quenched the two films, and PET-MAD relaxed them, and then, with every mass set to 25 u, melted the middle of the stack at 5000 K, held it at 3200 K for 4.5 ps, cooled it to 1400 K in 9 ps and then to 100 K, and relaxed it. r²SCAN at 500 eV (PAW, Γ point, dipole correction) then relaxed it for up to 12 steps, towards 0.12 eV/Å. Atoms tagged 0 stayed where the potentials put them, and those tagged 2 moved as one body. The undoped stacks' and crystalline oxides' values were calculated beforehand in the DFT code, with the same PAW files. A threshold shift is the vacuum step of a blank, which is the same stack with a layer of HfO₂, less this stack's.", "check_against_measurements": "This method missed its check: for six elements, differences between mean shifts were 0.32 V off, where 0.25 was allowed and predicting no change gives 0.44. That supports a large change's direction, and not its size. The other quantities are unchecked. No measured shift was compared for Lu. Measured with Sc alone, in other stacks: −0.05 V for a whole film of its oxide, with fixed charge taken out (Adachi et al., ECS Transactions 11(4), 157, 2007).", "limits": "There is no silicon channel, gate metal or fixed charge, and the layer was put at the interface by hand. The potentials have no explicit long-range electrostatics. PET-MAD's energies favour large dipoles more than r²SCAN's do, so it probably exaggerates differences between layers. The slab's free faces can set its gap. The melt's height is fixed by an assumed volume for each oxide, which the added thickness mostly repeats.", "note": "This is one small glass. Its step scatters from glass to glass by 0.6 to 1.2 V, depending on the layer, so only the mean of many is a prediction. A state's shares are as the DFT code divides it among the atoms, and another division would give other shares.", "zero_of_the_shifts": "The blank only adds HfO₂ to HfO₂, which should shift nothing, yet its vacuum step lies 0.26 ± 0.05 V from that of the stack with no layer, for an unknown cause. So the zero of these shifts is unsure by about that much, and those from the blank were mostly more negative than the measured ones. This layer's mean shift is negative from the blank and positive from the stack with no layer, so the calculation doesn't show which way it moves a threshold.", "threshold_shift_of_all_cells_V": {"mean": -0.256, "standard_error": 0.078, "cells": 124, "mean_from_the_stack_with_no_layer": 0.012}, "r2SCAN": {"vacuum_step_hafnia_less_silica_eV": -1.513, "slab_gap_eV": 4.01, "highest_filled_state_shares": {"O": 0.92, "Si": 0.0, "Hf": 0.03, "Sc": 0.04, "Lu": 0.01}, "lowest_empty_state_shares": {"O": 0.39, "Si": 0.0, "Hf": 0.61, "Sc": 0.0, "Lu": 0.0}, "threshold_shift_V": 0.223, "largest_force_left_eV_per_angstrom": 0.296, "dopants": {"Lu": {"effective_coordination_number": 5.26, "oxygen_bond_angstrom": 2.222, "share_of_its_oxygens_on_Si": 0.48, "share_of_its_oxygens_on_Hf": 0.6}, "Sc": {"effective_coordination_number": 5.68, "oxygen_bond_angstrom": 2.121, "share_of_its_oxygens_on_Si": 0.23, "share_of_its_oxygens_on_Hf": 0.92}}, "Si_O_Si_bridges": 41, "oxygens_on_one_Si": 14, "O_O_bonds": 0}, "structure_from_the_learned_potentials": {"cell_angstrom": [10.5, 10.5, 29.0], "elements": "O Si O Si O O O Si Si Si Si O O O O O O O Si O O O O O O O O Si Si O O O Si Si Si Si O O O O O Si O Si Si O O Si O O O Si Si Si O O Si O O O O O O O O O O Si Si O O Si O O O Hf Hf O O O O Hf Hf O O Hf O O O Hf Hf O Hf O O O O O O Hf Hf Hf O Hf Hf O O O O O O O O O Hf Hf Hf O O O O Hf Hf O O O Hf O O Hf O Hf Hf O Hf O O O O Hf O O O O Sc O O Lu Lu O O Lu Sc O Lu O O Lu O O O Lu O O", "tags": "00011100100010000111001100100010110000110000111000011111110011111011111012211122112222122111112111222211121111111112222122222211112121212212222211111111111111111111", "positions_angstrom": [[5.39, 8.342, 5.857], [2.246, 3.444, 5.941], [2.34, 6.485, 7.925], [3.526, 8.825, 11.049], [8.955, 5.436, 10.569], [6.85, 1.228, 12.492], [1.194, 2.421, 5.224], [0.856, 8.887, 6.44], [7.546, 4.804, 10.126], [4.861, 2.137, 6.556], [2.404, 6.354, 6.296], [0.125, 1.775, 7.549], [9.866, 9.299, 10.239], [1.341, 10.381, 6.002], [5.27, 7.155, 8.173], [6.27, 3.005, 6.568], [5.158, 4.375, 8.416], [3.45, 5.173, 12.46], [2.066, 1.163, 11.169], [1.091, 4.077, 16.229], [3.773, 2.955, 5.649], [7.704, 4.504, 8.451], [9.021, 9.828, 12.697], [3.482, 7.932, 12.407], [3.962, 6.274, 5.927], [1.108, 8.76, 8.037], [2.51, 8.051, 10.07], [6.443, 4.4, 7.42], [5.823, 9.786, 6.471], [7.312, 9.922, 5.882], [7.563, 10.353, 10.545], [1.628, 7.661, 5.701], [3.428, 5.837, 15.752], [6.324, 2.486, 11.59], [0.986, 2.712, 8.529], [5.941, 8.342, 9.028], [6.418, 5.698, 6.428], [5.719, 9.681, 8.1], [6.794, 6.25, 13.591], [0.714, 8.364, 12.304], [4.353, 1.982, 8.107], [0.433, 1.247, 6.045], [5.031, 0.62, 5.997], [8.786, 10.09, 6.435], [10.384, 9.615, 11.763], [0.886, 5.265, 11.532], [4.304, 4.473, 15.546], [1.553, 7.498, 8.939], [9.752, 8.802, 6.172], [9.444, 0.815, 5.583], [1.853, 4.984, 5.606], [3.615, 3.657, 11.899], [10.492, 5.227, 10.177], [7.775, 2.148, 15.931], [3.179, 10.425, 11.083], [0.733, 0.492, 11.806], [7.46, 10.242, 12.174], [5.611, 2.135, 10.177], [0.121, 3.906, 9.176], [8.699, 10.322, 8.05], [5.067, 8.486, 10.446], [6.322, 5.746, 10.57], [3.574, 3.718, 10.261], [7.551, 8.198, 9.225], [1.662, 1.776, 9.709], [2.088, 3.343, 7.54], [0.318, 6.626, 9.427], [8.467, 9.549, 9.457], [4.647, 3.07, 9.247], [5.129, 3.225, 12.452], [7.511, 3.463, 11.103], [5.295, 6.881, 6.571], [3.344, 2.452, 17.7], [7.717, 0.575, 23.772], [7.389, 9.325, 21.959], [4.711, 5.836, 19.633], [7.359, 4.217, 18.288], [0.477, 7.593, 19.981], [10.158, 0.58, 23.722], [4.86, 9.331, 21.763], [10.134, 6.572, 14.004], [1.792, 7.642, 18.143], [1.027, 4.074, 22.248], [2.466, 4.073, 23.774], [4.908, 7.579, 23.721], [8.863, 5.825, 23.348], [0.848, 4.015, 20.092], [7.717, 4.074, 23.776], [2.14, 2.324, 21.96], [10.063, 2.243, 19.67], [7.321, 7.501, 17.999], [3.562, 0.504, 19.389], [2.501, 0.408, 17.414], [6.004, 0.546, 20.048], [2.467, 0.574, 23.774], [8.197, 6.277, 19.289], [6.814, 0.85, 16.237], [0.738, 0.642, 20.255], [7.389, 2.326, 21.961], [3.612, 5.824, 23.349], [3.612, 9.323, 23.348], [6.277, 4.076, 22.249], [6.77, 3.447, 15.789], [9.97, 5.663, 19.75], [10.098, 9.543, 19.637], [2.139, 9.325, 21.96], [0.745, 7.648, 16.508], [5.998, 7.585, 20.014], [6.702, 9.01, 12.889], [0.645, 5.716, 18.176], [1.348, 0.676, 15.913], [6.086, 4.197, 20.085], [4.074, 0.443, 16.042], [0.816, 2.247, 18.119], [4.587, 2.288, 19.588], [1.026, 0.575, 22.248], [8.863, 2.325, 23.35], [10.158, 4.08, 23.718], [10.112, 2.332, 21.764], [8.787, 0.715, 19.571], [7.718, 7.574, 23.773], [1.027, 7.575, 22.246], [8.862, 9.324, 23.348], [2.467, 7.573, 23.772], [10.111, 9.334, 21.762], [10.111, 5.834, 21.763], [4.583, 9.203, 19.559], [8.832, 3.883, 19.601], [8.564, 8.996, 18.407], [1.928, 4.022, 18.155], [2.139, 5.823, 21.959], [1.455, 6.598, 12.897], [6.277, 7.575, 22.248], [1.074, 9.57, 18.319], [6.276, 0.574, 22.247], [3.522, 4.16, 19.555], [7.39, 5.824, 21.962], [10.158, 7.58, 23.719], [3.414, 7.452, 19.677], [3.612, 2.324, 23.35], [4.862, 2.33, 21.765], [4.907, 4.079, 23.721], [4.908, 0.576, 23.72], [4.861, 5.833, 21.764], [7.207, 0.453, 18.372], [8.185, 5.57, 16.848], [3.42, 8.939, 17.588], [0.113, 2.24, 16.015], [4.866, 2.407, 16.179], [5.858, 5.772, 17.92], [2.137, 6.057, 14.765], [6.32, 5.614, 15.546], [0.214, 5.94, 15.874], [2.993, 5.877, 17.353], [8.189, 7.757, 13.983], [5.981, 2.493, 18.161], [2.603, 2.366, 12.167], [5.069, 9.081, 16.055], [5.957, 9.225, 18.004], [8.565, 2.453, 17.392], [7.11, 7.855, 15.912], [5.258, 6.546, 12.158], [4.502, 7.044, 15.473], [8.899, 2.03, 14.833]]}, "structure_after_r2SCAN": {"cell_angstrom": [10.5, 10.5, 29.0], "elements": "O Si O Si O O O Si Si Si Si O O O O O O O Si O O O O O O O O Si Si O O O Si Si Si Si O O O O O Si O Si Si O O Si O O O Si Si Si O O Si O O O O O O O O O O Si Si O O Si O O O Hf Hf O O O O Hf Hf O O Hf O O O Hf Hf O Hf O O O O O O Hf Hf Hf O Hf Hf O O O O O O O O O Hf Hf Hf O O O O Hf Hf O O O Hf O O Hf O Hf Hf O Hf O O O O Hf O O O O Sc O O Lu Lu O O Lu Sc O Lu O O Lu O O O Lu O O", "tags": "00011100100010000111001100100010110000110000111000011111110011111011111012211122112222122111112111222211121111111112222122222211112121212212222211111111111111111111", "positions_angstrom": [[5.39, 8.342, 5.857], [2.246, 3.444, 5.941], [2.34, 6.485, 7.925], [3.536, 8.9, 11.009], [9.023, 5.434, 10.581], [6.887, 1.27, 12.489], [1.194, 2.421, 5.224], [0.856, 8.887, 6.44], [7.586, 4.862, 10.124], [4.861, 2.137, 6.556], [2.404, 6.354, 6.296], [0.125, 1.775, 7.549], [9.872, 9.372, 10.202], [1.341, 10.381, 6.002], [5.27, 7.155, 8.173], [6.27, 3.005, 6.568], [5.158, 4.375, 8.416], [3.627, 5.252, 12.293], [2.082, 1.216, 11.165], [1.723, 3.934, 15.512], [3.773, 2.955, 5.649], [7.704, 4.504, 8.451], [8.98, 9.812, 12.613], [3.506, 8.056, 12.384], [3.962, 6.274, 5.927], [1.108, 8.76, 8.037], [2.46, 8.059, 10.127], [6.443, 4.4, 7.42], [5.823, 9.786, 6.471], [7.312, 9.922, 5.882], [7.514, 10.346, 10.542], [1.628, 7.661, 5.701], [4.077, 5.833, 15.153], [6.364, 2.509, 11.551], [0.986, 2.712, 8.529], [5.941, 8.342, 9.028], [6.418, 5.698, 6.428], [5.719, 9.681, 8.1], [7.442, 6.313, 13.032], [0.524, 8.324, 12.338], [4.353, 1.982, 8.107], [0.433, 1.247, 6.045], [5.031, 0.62, 5.997], [8.786, 10.09, 6.435], [10.389, 9.66, 11.72], [1.14, 5.286, 11.309], [4.902, 4.45, 14.91], [1.553, 7.498, 8.939], [9.752, 8.802, 6.172], [9.444, 0.815, 5.583], [1.853, 4.984, 5.606], [3.66, 3.693, 11.845], [10.549, 5.247, 10.124], [8.342, 1.937, 15.115], [3.21, 10.495, 11.019], [0.783, 0.49, 11.818], [7.418, 10.256, 12.17], [5.704, 2.142, 10.125], [0.121, 3.906, 9.176], [8.699, 10.322, 8.05], [5.07, 8.527, 10.429], [6.358, 5.822, 10.508], [3.596, 3.648, 10.226], [7.552, 8.205, 9.235], [1.646, 1.782, 9.71], [2.088, 3.343, 7.54], [0.265, 6.667, 9.356], [8.448, 9.569, 9.453], [4.694, 3.055, 9.228], [5.116, 3.123, 12.434], [7.516, 3.537, 11.129], [5.295, 6.881, 6.571], [3.966, 2.325, 16.89], [8.293, 0.484, 22.964], [7.965, 9.234, 21.15], [5.235, 5.737, 18.758], [7.969, 4.022, 17.54], [1.078, 7.512, 19.187], [10.734, 0.489, 22.913], [5.437, 9.241, 20.954], [10.547, 6.215, 13.656], [2.32, 7.574, 17.325], [1.603, 3.984, 21.439], [3.042, 3.983, 22.966], [5.484, 7.489, 22.912], [9.439, 5.735, 22.539], [1.455, 3.863, 19.304], [8.293, 3.984, 22.968], [2.716, 2.234, 21.151], [10.664, 2.127, 18.88], [7.809, 7.554, 17.426], [4.126, 0.409, 18.582], [3.091, 0.284, 16.579], [6.58, 0.502, 19.265], [3.043, 0.484, 22.965], [8.91, 6.267, 18.425], [7.403, 0.621, 15.415], [1.335, 0.546, 19.454], [7.965, 2.236, 21.152], [4.188, 5.734, 22.54], [4.189, 9.233, 22.539], [6.853, 3.986, 21.44], [7.34, 3.222, 14.889], [10.611, 5.568, 18.954], [10.685, 9.463, 18.841], [2.715, 9.234, 21.151], [0.829, 7.505, 16.066], [6.574, 7.496, 19.203], [6.583, 9.099, 12.939], [1.415, 5.556, 17.475], [1.916, 0.526, 15.08], [6.671, 4.098, 19.282], [4.646, 0.353, 15.196], [1.423, 2.082, 17.318], [5.211, 2.166, 18.78], [1.602, 0.485, 21.44], [9.439, 2.235, 22.541], [10.734, 3.99, 22.91], [10.688, 2.242, 20.955], [9.363, 0.649, 18.868], [8.294, 7.484, 22.965], [1.603, 7.485, 21.437], [9.438, 9.234, 22.54], [3.043, 7.483, 22.963], [10.687, 9.244, 20.954], [10.687, 5.743, 20.954], [5.096, 9.128, 18.769], [9.457, 3.797, 18.816], [9.074, 9.046, 17.677], [2.56, 3.815, 17.409], [2.715, 5.733, 21.151], [1.797, 6.609, 12.676], [6.853, 7.485, 21.439], [1.662, 9.512, 17.528], [6.852, 0.484, 21.439], [4.132, 4.022, 18.794], [7.966, 5.734, 21.153], [10.734, 7.49, 22.91], [3.989, 7.404, 18.938], [4.188, 2.234, 22.541], [5.438, 2.24, 20.957], [5.483, 3.989, 22.912], [5.484, 0.486, 22.911], [5.437, 5.743, 20.956], [7.825, 0.389, 17.59], [8.998, 5.029, 16.041], [3.953, 8.827, 16.721], [0.71, 2.114, 15.21], [5.409, 2.311, 15.277], [6.575, 5.657, 17.141], [2.63, 6.21, 14.494], [7.044, 5.425, 14.886], [0.495, 5.642, 15.516], [3.809, 5.876, 16.786], [8.953, 7.647, 13.544], [6.578, 2.381, 17.326], [2.585, 2.441, 12.164], [5.777, 9.089, 15.15], [6.476, 9.219, 17.24], [9.094, 2.186, 16.614], [7.805, 7.632, 15.386], [5.528, 6.804, 12.183], [5.176, 6.937, 14.582], [9.495, 1.843, 14.041]]}, "run_times": ["melt and quench of 2 cells with the learned potential PET-MAD, 64 runs (164 atoms): 2,024 to 5,140 s each on 4 vCPUs (AMD EPYC, Intel Xeon).", "r²SCAN relaxation, 128 runs (164 atoms): 130 to 1,020 s each on 16 vCPUs (AMD EPYC, Intel Xeon).", "HSE06 single point, 4 runs (164 atoms): 425 to 596 s each on 16 vCPUs (AMD EPYC)."]}